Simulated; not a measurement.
{"material": "amorphous SiO₂/largely crystalline HfO₂ with an oxide layer of 75% Lu and 25% P", "family": "dipole layers between amorphous silica and largely crystalline hafnia", "design": {"dopant": "Lu", "codopant": "P", "share": 25}, "added_cations_1e14_per_cm2": {"Lu": 5.44, "P": 1.81}, "method": "Learned potentials made this structure. NEP89 quenched the two films, and PET-MAD relaxed them, and then, with every mass set to 25 u, melted the middle of the stack at 5000 K, held it at 3200 K for 4.5 ps, cooled it to 1400 K in 9 ps and then to 100 K, and relaxed it. r²SCAN at 500 eV (PAW, Γ point, dipole correction) then relaxed it for up to 12 steps, towards 0.12 eV/Å. Atoms tagged 0 stayed where the potentials put them, and those tagged 2 moved as one body. The undoped stacks' and crystalline oxides' values were calculated beforehand in the DFT code, with the same PAW files. A threshold shift is the vacuum step of a blank, which is the same stack with a layer of HfO₂, less this stack's. In trials with P alone, no chain of bonds joined the silica to the hafnia in 3 of 16 cells. The shift of such a cell is that of two separate faces with the oxide between them, and not of a bonded gate stack.", "check_against_measurements": "This method missed its check: for six elements, differences between mean shifts were 0.32 V off, where 0.25 was allowed and predicting no change gives 0.44. That supports a large change's direction, and not its size. The other quantities are unchecked. No measured shift was compared for Lu. No measured shift was compared for P.", "limits": "There is no silicon channel, gate metal or fixed charge, and the layer was put at the interface by hand. The potentials have no explicit long-range electrostatics. PET-MAD's energies favour large dipoles more than r²SCAN's do, so it probably exaggerates differences between layers. The slab's free faces can set its gap. The melt's height is fixed by an assumed volume for each oxide, which the added thickness mostly repeats.", "note": "This is one small glass. Its step scatters from glass to glass by 0.6 to 1.2 V, depending on the layer, so only the mean of many is a prediction. A state's shares are as the DFT code divides it among the atoms, and another division would give other shares.", "zero_of_the_shifts": "The blank only adds HfO₂ to HfO₂, which should shift nothing, yet its vacuum step lies 0.26 ± 0.05 V from that of the stack with no layer, for an unknown cause. So the zero of these shifts is unsure by about that much, and those from the blank were mostly more negative than the measured ones.", "threshold_shift_of_all_cells_V": {"mean": -0.301, "standard_error": 0.088, "cells": 125, "mean_from_the_stack_with_no_layer": -0.046}, "left_out_of_the_mean_because": "the gap was under 0.2 eV", "r2SCAN": {"vacuum_step_hafnia_less_silica_eV": -3.115, "slab_gap_eV": 0.046, "highest_filled_state_shares": {"O": 0.96, "Si": 0.04, "Hf": 0.0, "P": 0.0, "Lu": 0.0}, "lowest_empty_state_shares": {"O": 0.4, "Si": 0.0, "Hf": 0.6, "P": 0.0, "Lu": 0.0}, "threshold_shift_V": 1.591, "largest_force_left_eV_per_angstrom": 0.306, "dopants": {"Lu": {"effective_coordination_number": 4.67, "oxygen_bond_angstrom": 2.162, "share_of_its_oxygens_on_Si": 0.67, "share_of_its_oxygens_on_Hf": 0.25}, "P": {"effective_coordination_number": 3.95, "oxygen_bond_angstrom": 1.523, "share_of_its_oxygens_on_Si": 0.25, "share_of_its_oxygens_on_Hf": 0.5}}, "Si_O_Si_bridges": 40, "oxygens_on_one_Si": 16, "O_O_bonds": 0}, "structure_from_the_learned_potentials": {"cell_angstrom": [10.5, 10.5, 29.0], "elements": "O Si Si O O O Si O O O O Si O Si Si O Si Si O O O Si Si O O O O O O O O O Si O O O Si Si O O O Si O O O O Si O Si O Si O O O O Si O O Si Si O O Si Si O O Si O Si O O O Hf O O Hf O O Hf O O O Hf Hf Hf O O Hf O O Hf O O Hf O O O Hf O O O O O O Hf Hf O O O O O O O O O O O Hf Hf O O O O O O Hf Hf O O Hf O O Hf Hf Hf O O O O Hf O Hf Hf Hf O O P Lu Lu O O O O P Lu Lu O O O O Lu O Lu O O O", "tags": "1101111001111010111110111011011110010100000000110000011001111100100100001221221122211221221112221111111221112112122212211121221222112222211112211111111111111111111111", "positions_angstrom": [[0.831, 2.414, 9.845], [2.006, 8.242, 9.238], [0.545, 3.571, 8.744], [7.247, 1.678, 10.836], [0.346, 4.93, 9.8], [6.785, 4.004, 12.276], [3.591, 1.307, 14.765], [4.433, 6.752, 5.157], [5.133, 9.379, 5.653], [7.748, 9.532, 11.438], [4.852, 5.472, 9.39], [10.308, 6.35, 10.402], [5.312, 9.878, 12.313], [8.955, 9.348, 6.793], [3.637, 6.057, 15.097], [5.259, 4.156, 5.213], [9.959, 6.75, 13.534], [8.085, 0.6, 11.718], [10.298, 5.702, 14.674], [2.111, 1.994, 14.766], [9.17, 3.291, 11.245], [8.358, 6.497, 8.047], [0.692, 1.891, 14.029], [4.364, 2.087, 15.982], [0.877, 2.389, 12.474], [4.256, 7.725, 7.594], [8.974, 6.681, 9.544], [9.904, 6.202, 11.973], [6.817, 6.023, 7.97], [3.634, 10.238, 15.055], [0.289, 8.096, 13.497], [3.26, 6.975, 13.862], [4.677, 10.149, 9.221], [9.848, 2.943, 7.769], [9.446, 10.3, 8.007], [0.166, 0.351, 13.993], [4.066, 5.213, 5.591], [10.402, 2.266, 11.189], [5.896, 3.523, 7.623], [5.955, 1.586, 5.697], [10.474, 4.151, 5.48], [6.244, 3.152, 6.077], [1.408, 8.662, 7.83], [2.59, 8.597, 5.59], [10.284, 9.016, 5.868], [8.441, 7.936, 7.367], [7.524, 3.288, 11.076], [4.405, 0.836, 10.381], [6.064, 0.06, 6.311], [7.864, 3.404, 5.89], [1.165, 8.214, 6.297], [2.559, 4.74, 5.143], [1.379, 4.453, 7.646], [5.723, 9.065, 9.845], [9.744, 0.72, 11.298], [1.242, 4.994, 6.095], [0.971, 6.608, 6.126], [2.61, 6.733, 9.261], [4.087, 0.469, 11.952], [6.259, 8.847, 11.36], [2.762, 10.055, 12.221], [7.174, 4.108, 9.732], [9.262, 3.897, 6.555], [3.867, 6.323, 8.384], [3.174, 9.388, 9.417], [5.434, 0.229, 7.811], [4.122, 8.143, 5.996], [0.778, 7.871, 10.367], [6.134, 4.733, 8.684], [9.126, 5.378, 7.197], [7.634, 10.082, 6.154], [3.843, 5.244, 7.19], [4.147, 2.08, 18.39], [5.79, 7.578, 22.04], [5.788, 10.302, 21.847], [0.406, 2.087, 18.464], [9.289, 7.578, 22.039], [7.541, 5.092, 23.802], [0.48, 7.463, 18.64], [9.213, 3.371, 18.133], [9.292, 10.301, 21.847], [0.539, 2.651, 23.852], [9.289, 3.799, 23.428], [9.28, 4.737, 19.726], [7.54, 2.128, 18.408], [4.038, 5.092, 23.802], [9.287, 2.327, 22.039], [4.237, 7.506, 18.307], [4.038, 7.9, 23.854], [7.539, 2.65, 23.857], [9.276, 10.007, 19.743], [0.491, 0.948, 20.158], [7.605, 6.139, 20.167], [9.291, 9.048, 23.43], [0.54, 7.9, 23.853], [0.54, 10.343, 23.804], [9.362, 8.58, 18.22], [2.405, 4.769, 19.82], [5.888, 8.636, 18.105], [4.076, 8.939, 19.876], [4.061, 3.556, 19.955], [5.819, 3.422, 18.027], [9.364, 6.035, 18.222], [0.538, 5.093, 23.802], [2.29, 3.798, 23.428], [7.588, 7.395, 18.46], [7.559, 8.862, 19.963], [7.512, 3.613, 19.921], [7.539, 10.341, 23.804], [4.015, 0.925, 20.133], [1.704, 5.754, 17.9], [9.291, 5.052, 21.844], [5.791, 0.889, 18.261], [2.29, 10.301, 21.847], [5.79, 5.052, 21.846], [5.79, 2.327, 22.041], [7.594, 0.9, 20.14], [5.79, 3.799, 23.429], [7.539, 6.463, 22.328], [9.995, 2.62, 14.836], [7.564, 2.175, 16.341], [0.616, 6.168, 20.208], [2.29, 2.326, 22.039], [9.323, 0.832, 18.126], [4.04, 2.651, 23.855], [4.039, 1.212, 22.33], [5.827, 4.739, 19.719], [7.54, 7.9, 23.856], [2.288, 5.052, 21.845], [2.29, 9.048, 23.429], [0.694, 3.628, 19.74], [3.896, 6.201, 19.993], [0.538, 6.462, 22.327], [5.79, 9.048, 23.43], [0.538, 1.212, 22.329], [2.289, 7.578, 22.037], [4.039, 10.342, 23.805], [6.139, 7.803, 14.742], [2.256, 1.118, 18.222], [2.323, 10.019, 19.704], [2.249, 8.428, 18.251], [7.538, 1.212, 22.33], [4.039, 6.463, 22.328], [5.833, 10.0, 19.73], [7.467, 4.683, 14.997], [3.896, 6.948, 16.423], [7.615, 7.91, 15.142], [0.703, 9.642, 12.302], [5.937, 3.548, 15.853], [7.862, 7.105, 16.401], [4.173, 1.554, 13.183], [0.846, 3.588, 16.861], [7.881, 0.995, 13.239], [1.994, 4.561, 16.933], [9.284, 4.361, 15.895], [6.473, 5.719, 13.359], [4.843, 5.056, 14.699], [8.097, 9.321, 15.294], [0.555, 8.929, 20.062], [8.314, 7.18, 13.895], [4.365, 8.706, 13.929], [6.041, 7.429, 12.027], [8.681, 0.83, 15.071], [3.102, 3.896, 17.761], [2.39, 5.018, 15.547], [5.864, 6.121, 18.292]]}, "structure_after_r2SCAN": {"cell_angstrom": [10.5, 10.5, 29.0], "elements": "O Si Si O O O Si O O O O Si O Si Si O Si Si O O O Si Si O O O O O O O O O Si O O O Si Si O O O Si O O O O Si O Si O Si O O O O Si O O Si Si O O Si Si O O Si O Si O O O Hf O O Hf O O Hf O O O Hf Hf Hf O O Hf O O Hf O O Hf O O O Hf O O O O O O Hf Hf O O O O O O O O O O O Hf Hf O O O O O O Hf Hf O O Hf O O Hf Hf Hf O O O O Hf O Hf Hf Hf O O P Lu Lu O O O O P Lu Lu O O O O Lu O Lu O O O", "tags": "1101111001111010111110111011011110010100000000110000011001111100100100001221221122211221221112221111111221112112122212211121221222112222211112211111111111111111111111", "positions_angstrom": [[0.995, 2.363, 9.707], [2.039, 8.231, 9.195], [0.545, 3.571, 8.744], [7.425, 1.47, 10.574], [0.384, 4.883, 9.798], [6.946, 3.572, 12.288], [3.808, 1.052, 14.647], [4.433, 6.752, 5.157], [5.133, 9.379, 5.653], [7.955, 9.334, 11.083], [4.852, 5.47, 9.388], [10.374, 6.322, 10.336], [5.571, 9.5, 12.198], [8.955, 9.348, 6.793], [3.972, 5.809, 14.614], [5.259, 4.156, 5.213], [10.253, 6.725, 13.413], [8.308, 0.378, 11.392], [10.653, 5.715, 14.568], [2.406, 1.854, 14.504], [9.288, 3.107, 11.078], [8.358, 6.497, 8.047], [0.97, 1.776, 13.792], [4.627, 1.887, 15.777], [1.092, 2.261, 12.246], [4.256, 7.725, 7.594], [9.009, 6.641, 9.545], [10.094, 6.101, 11.916], [6.817, 6.023, 7.97], [3.741, 10.026, 15.085], [0.585, 8.067, 13.362], [3.524, 6.697, 13.385], [4.744, 10.05, 9.164], [9.848, 2.943, 7.769], [9.446, 10.3, 8.007], [0.484, 0.225, 13.772], [4.066, 5.213, 5.591], [10.558, 2.121, 11.006], [5.896, 3.523, 7.623], [5.955, 1.586, 5.697], [10.474, 4.151, 5.48], [6.244, 3.152, 6.077], [1.408, 8.662, 7.83], [2.59, 8.597, 5.59], [10.284, 9.016, 5.868], [8.441, 7.936, 7.367], [7.631, 3.057, 10.939], [4.619, 0.682, 10.394], [6.064, 0.06, 6.311], [7.864, 3.404, 5.89], [1.165, 8.214, 6.297], [2.559, 4.74, 5.143], [1.379, 4.453, 7.646], [5.76, 8.892, 9.68], [9.973, 0.557, 11.074], [1.242, 4.994, 6.095], [0.971, 6.608, 6.126], [2.611, 6.717, 9.26], [4.425, 0.192, 11.919], [6.504, 8.591, 11.086], [3.077, 9.839, 12.277], [7.148, 4.078, 9.775], [9.262, 3.897, 6.555], [3.867, 6.323, 8.384], [3.191, 9.382, 9.436], [5.434, 0.229, 7.811], [4.122, 8.143, 5.996], [0.819, 7.865, 10.339], [6.134, 4.733, 8.684], [9.126, 5.378, 7.197], [7.634, 10.082, 6.154], [3.843, 5.244, 7.19], [4.528, 1.892, 17.92], [6.168, 7.337, 21.557], [6.167, 10.06, 21.364], [0.77, 1.863, 17.989], [9.668, 7.336, 21.556], [7.92, 4.85, 23.318], [0.846, 7.261, 18.156], [9.57, 3.131, 17.709], [9.67, 10.06, 21.364], [0.917, 2.41, 23.368], [9.668, 3.557, 22.945], [9.654, 4.514, 19.256], [7.873, 1.921, 17.946], [4.417, 4.851, 23.319], [9.666, 2.086, 21.556], [4.577, 7.3, 17.829], [4.417, 7.659, 23.371], [7.918, 2.409, 23.374], [9.638, 9.792, 19.254], [0.841, 0.724, 19.682], [7.999, 5.91, 19.696], [9.669, 8.806, 22.947], [0.919, 7.658, 23.37], [0.919, 10.101, 23.321], [9.704, 8.34, 17.774], [2.774, 4.55, 19.349], [6.224, 8.436, 17.646], [4.425, 8.705, 19.402], [4.444, 3.339, 19.516], [6.197, 3.234, 17.508], [9.729, 5.774, 17.708], [0.917, 4.851, 23.319], [2.669, 3.556, 22.945], [7.918, 7.193, 18.04], [7.908, 8.656, 19.516], [7.864, 3.398, 19.46], [7.918, 10.099, 23.321], [4.388, 0.682, 19.671], [2.092, 5.596, 17.417], [9.67, 4.81, 21.361], [6.157, 0.683, 17.821], [2.669, 10.059, 21.364], [6.169, 4.811, 21.363], [6.169, 2.086, 21.558], [7.98, 0.683, 19.668], [6.169, 3.557, 22.946], [7.918, 6.222, 21.845], [10.275, 2.498, 14.588], [7.879, 1.917, 15.92], [0.968, 5.952, 19.723], [2.669, 2.085, 21.556], [9.7, 0.598, 17.624], [4.418, 2.41, 23.372], [4.418, 0.97, 21.847], [6.178, 4.503, 19.223], [7.919, 7.658, 23.373], [2.667, 4.81, 21.362], [2.668, 8.806, 22.946], [1.066, 3.407, 19.282], [4.231, 5.992, 19.526], [0.917, 6.221, 21.844], [6.169, 8.807, 22.947], [0.917, 0.97, 21.846], [2.668, 7.337, 21.554], [4.418, 10.1, 23.322], [6.363, 7.653, 14.331], [2.621, 0.933, 17.779], [2.689, 9.81, 19.213], [2.601, 8.244, 17.768], [7.917, 0.971, 21.847], [4.418, 6.222, 21.845], [6.175, 9.783, 19.258], [7.829, 4.555, 14.696], [4.214, 6.82, 15.882], [7.794, 7.791, 14.837], [0.986, 9.522, 12.043], [6.344, 3.162, 15.138], [8.046, 6.901, 16.035], [4.593, 1.242, 13.171], [1.22, 3.412, 16.479], [8.14, 0.704, 12.947], [2.372, 4.369, 16.5], [9.608, 4.297, 15.655], [6.87, 5.558, 12.985], [5.212, 4.851, 14.271], [8.222, 9.192, 15.134], [0.922, 8.712, 19.583], [8.608, 7.144, 13.642], [4.403, 8.513, 13.846], [6.511, 7.091, 11.556], [9.03, 0.584, 14.753], [3.476, 3.738, 17.359], [2.778, 4.744, 15.098], [6.183, 5.94, 17.868]]}, "run_times": ["melt and quench of 2 cells with the learned potential PET-MAD, 64 runs (166 atoms): 4,031 to 7,036 s each on 4 vCPUs (AMD EPYC).", "r²SCAN relaxation, 126 runs (166 atoms): 109 to 1,159 s each on 16 vCPUs (AMD EPYC, Intel Xeon).", "HSE06 single point, 4 runs (166 atoms): 487 to 1,197 s each on 16 vCPUs (AMD EPYC, Intel Xeon)."]}